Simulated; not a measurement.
{"series": "Permittivity and gap: rutile TiO₂ with 1 Al for Ti in 8 formula units, made neutral, in the lowest arrangement found, as a (101) film clamped to the lattice of MoO₂", "what_changes": "what makes it neutral", "about": "These values are gathered from the members' own records, and the series may have further members that aren't given here. A pair of members is compared in the methods that have both. The methods disagree on it if two put it in opposite orders, each by more than any stated margin, and it's otherwise too close to tell if one is within that margin. Signs are counted likewise. A percentage is null where the mean size is within the margin. Agreement between methods doesn't show that they're right.", "quantities": [{"quantity": "1000 over the static permittivity normal to the film", "methods_and_checks": ["DFT in VASP at 0 K, in small ordered cells, from structures that the learned potential PET-MAD proposed. Each functional has its own relaxations. A ferroelectric cell's permittivity is that of one frozen domain. So a dopant or strain that makes it more polar can lower it here, and yet raise it at room temperature, by bringing the Curie point nearer. No such permittivity has a check against measurements. Of the checks against measurements that bear on such cells, r²SCAN+rVV10 passed 1 and missed 4, as the members' records say. It missed the check of changes with doping and alloying. A doped cell is one arrangement in one shape of cell, either of which can decide the sign of a change. Undoped rutile TiO₂ is much too soft here. Its permittivity in r²SCAN+rVV10 is about 270 along a and 440 along c, against a measured 90 and 167 at room temperature, and 115 and 251 at 4 K (Samara and Peercy). So it probably turns polar too readily with strain or dopants. In PBEsol even the stress-free crystal distorts, by its vibration at (½, ½, ¼), which the real one doesn't."], "members": [{"member": "1 F for O", "note": "By formal charges, its ions' shifts give a polarisation in µC/cm² of 8.7 in r²SCAN+rVV10, 17.7 in PBEsol and 14.4 in the LDA. Its own record lists a doubt.", "r²SCAN+rVV10": 8.8, "PBEsol": 10.6, "LDA": 7.2}, {"member": "1 Ta for Ti", "note": "As the cell repeats, its added Al and Ta atoms form endless rows of sites under 4.7 Å apart. By formal charges, its ions' shifts give a polarisation in µC/cm² of 4.9 in r²SCAN+rVV10, 5.8 in PBEsol and 4.6 in the LDA. Its own record lists a doubt.", "r²SCAN+rVV10": 8.1, "PBEsol": 8.1, "LDA": 10.4}, {"member": "1 interstitial H", "note": "By formal charges, its ions' shifts give a polarisation in µC/cm² of 22.6 in r²SCAN+rVV10, 23.6 in PBEsol and 20.9 in the LDA. Since the film keeps the shear of its dopants' order, lengths in its plane differ by up to 1.4% in r²SCAN+rVV10 from those of an unsheared film on that electrode, whose permittivity could differ by tens of percent. Its own record lists a doubt.", "r²SCAN+rVV10": 14.4, "PBEsol": 13.4, "LDA": 12.9}], "agreement": {"margin": 0.4, "all methods": {"on_each_member's_sign": {"agree": 3, "disagree": 0}, "on_each_pair's_order": {"agree": 2, "disagree": 1}}, "PBEsol against r²SCAN+rVV10": {"on_each_member's_sign": {"agree": 3, "disagree": 0}, "on_each_pair's_order": {"agree": 3, "disagree": 0}, "mean_difference": 0.267, "mean_absolute_difference_as_percent_of_the_mean_size": 8.9, "mean_absolute_difference_in_changes_between_members_as_percent_of_their_mean_size": 44.4}, "LDA against r²SCAN+rVV10": {"on_each_member's_sign": {"agree": 3, "disagree": 0}, "on_each_pair's_order": {"agree": 2, "disagree": 1}, "mean_difference": -0.267, "mean_absolute_difference_as_percent_of_the_mean_size": 17.3, "mean_absolute_difference_in_changes_between_members_as_percent_of_their_mean_size": 61.9}}}, {"quantity": "1000 over the mean static permittivity", "methods_and_checks": ["DFT in VASP at 0 K, in small ordered cells, from structures that the learned potential PET-MAD proposed. Each functional has its own relaxations. A ferroelectric cell's permittivity is that of one frozen domain. So a dopant or strain that makes it more polar can lower it here, and yet raise it at room temperature, by bringing the Curie point nearer. No such permittivity has a check against measurements. Of the checks against measurements that bear on such cells, r²SCAN+rVV10 passed 1 and missed 4, as the members' records say. It missed the check of changes with doping and alloying. A doped cell is one arrangement in one shape of cell, either of which can decide the sign of a change. Undoped rutile TiO₂ is much too soft here. Its permittivity in r²SCAN+rVV10 is about 270 along a and 440 along c, against a measured 90 and 167 at room temperature, and 115 and 251 at 4 K (Samara and Peercy). So it probably turns polar too readily with strain or dopants. In PBEsol even the stress-free crystal distorts, by its vibration at (½, ½, ¼), which the real one doesn't."], "members": [{"member": "1 F for O", "note": "By formal charges, its ions' shifts give a polarisation in µC/cm² of 8.7 in r²SCAN+rVV10, 17.7 in PBEsol and 14.4 in the LDA. Its own record lists a doubt.", "r²SCAN+rVV10": 6.4, "PBEsol": 8.7, "LDA": 3.5}, {"member": "1 Ta for Ti", "note": "As the cell repeats, its added Al and Ta atoms form endless rows of sites under 4.7 Å apart. By formal charges, its ions' shifts give a polarisation in µC/cm² of 4.9 in r²SCAN+rVV10, 5.8 in PBEsol and 4.6 in the LDA. Its own record lists a doubt.", "r²SCAN+rVV10": 6.6, "PBEsol": 7.7, "LDA": 8.4}, {"member": "1 interstitial H", "note": "By formal charges, its ions' shifts give a polarisation in µC/cm² of 22.6 in r²SCAN+rVV10, 23.6 in PBEsol and 20.9 in the LDA. Since the film keeps the shear of its dopants' order, lengths in its plane differ by up to 1.4% in r²SCAN+rVV10 from those of an unsheared film on that electrode, whose permittivity could differ by tens of percent. Its own record lists a doubt.", "r²SCAN+rVV10": 14.0, "PBEsol": 13.4, "LDA": 13.0}], "agreement": {"margin": 0.4, "all methods": {"on_each_member's_sign": {"agree": 3, "disagree": 0}, "on_each_pair's_order": {"agree": 2, "disagree": 1}}, "PBEsol against r²SCAN+rVV10": {"on_each_member's_sign": {"agree": 3, "disagree": 0}, "on_each_pair's_order": {"agree": 2, "disagree": 0, "too_close_to_tell": 1}, "mean_difference": 0.933, "mean_absolute_difference_as_percent_of_the_mean_size": 14.8, "mean_absolute_difference_in_changes_between_members_as_percent_of_their_mean_size": 38.2}, "LDA against r²SCAN+rVV10": {"on_each_member's_sign": {"agree": 3, "disagree": 0}, "on_each_pair's_order": {"agree": 2, "disagree": 0, "too_close_to_tell": 1}, "mean_difference": -0.7, "mean_absolute_difference_as_percent_of_the_mean_size": 21.1, "mean_absolute_difference_in_changes_between_members_as_percent_of_their_mean_size": 61.8}}}, {"quantity": "the permittivity between fields of ±1 MV/cm normal to the film", "methods_and_checks": ["DFT in VASP at 0 K, in small ordered cells, from structures that the learned potential PET-MAD proposed. Each functional has its own relaxations. Of the checks against measurements that bear on such cells, r²SCAN+rVV10 passed none and missed 1, as the members' records say. A doped cell is one arrangement in one shape of cell, either of which can decide the sign of a change."], "members": [{"member": "1 F for O", "note": "Its own record lists a doubt.", "r²SCAN+rVV10": 109.0, "PBEsol": 96.5, "LDA": 122.0}, {"member": "1 Ta for Ti", "note": "As the cell repeats, its added Al and Ta atoms form endless rows of sites under 4.7 Å apart. Its own record lists a doubt.", "r²SCAN+rVV10": 98.8, "PBEsol": 106.0, "LDA": 92.6}, {"member": "1 interstitial H", "note": "Since the film keeps the shear of its dopants' order, lengths in its plane differ by up to 1.4% in r²SCAN+rVV10 from those of an unsheared film on that electrode, whose permittivity could differ by tens of percent. Its own record lists a doubt.", "r²SCAN+rVV10": 69.2, "PBEsol": 74.3, "LDA": 77.0}], "agreement": {"margin": 2.9, "all methods": {"on_each_member's_sign": {"agree": 3, "disagree": 0}, "on_each_pair's_order": {"agree": 2, "disagree": 1}}, "PBEsol against r²SCAN+rVV10": {"on_each_member's_sign": {"agree": 3, "disagree": 0}, "on_each_pair's_order": {"agree": 2, "disagree": 1}, "mean_difference": -0.0667, "mean_absolute_difference_as_percent_of_the_mean_size": 9.0, "mean_absolute_difference_in_changes_between_members_as_percent_of_their_mean_size": 49.5}, "LDA against r²SCAN+rVV10": {"on_each_member's_sign": {"agree": 3, "disagree": 0}, "on_each_pair's_order": {"agree": 3, "disagree": 0}, "mean_difference": 4.87, "mean_absolute_difference_as_percent_of_the_mean_size": 9.7, "mean_absolute_difference_in_changes_between_members_as_percent_of_their_mean_size": 48.2}}}, {"quantity": "the gap, in eV", "methods_and_checks": ["DFT in VASP at 0 K, in small ordered cells, from structures that the learned potential PET-MAD proposed. Each functional has its own relaxations, but for the hybrids and any G₀W₀, which are on the r²SCAN+rVV10 structures. Of the checks against measurements that bear on such cells, HSE06 passed 1 and missed none, as the members' records say. A doped cell is one arrangement in one shape of cell, either of which can decide the sign of a change."], "members": [{"member": "1 F for O", "note": "Its own record lists a doubt.", "r²SCAN+rVV10": 2.61, "PBEsol": 2.31, "LDA": 2.21, "HSE06": 3.81, "dielectric-dependent hybrid": 3.72}, {"member": "1 Ta for Ti", "note": "As the cell repeats, its added Al and Ta atoms form endless rows of sites under 4.7 Å apart. Its own record lists a doubt.", "r²SCAN+rVV10": 2.56, "PBEsol": 2.21, "LDA": 2.12, "HSE06": 3.74, "dielectric-dependent hybrid": 3.63}, {"member": "1 interstitial H", "note": "Since the film keeps the shear of its dopants' order, lengths in its plane differ by up to 1.4% in r²SCAN+rVV10 from those of an unsheared film on that electrode, whose permittivity could differ by tens of percent. Its own record lists a doubt.", "r²SCAN+rVV10": 2.65, "PBEsol": 2.31, "LDA": 2.22, "HSE06": 3.85, "dielectric-dependent hybrid": 3.75}], "agreement": {"margin": 0.02, "all methods": {"on_each_member's_sign": {"agree": 3, "disagree": 0}, "on_each_pair's_order": {"agree": 2, "disagree": 0, "too_close_to_tell": 1}}, "PBEsol against r²SCAN+rVV10": {"on_each_member's_sign": {"agree": 3, "disagree": 0}, "on_each_pair's_order": {"agree": 2, "disagree": 0, "too_close_to_tell": 1}, "mean_difference": -0.33, "mean_absolute_difference_as_percent_of_the_mean_size": 12.7, "mean_absolute_difference_in_changes_between_members_as_percent_of_their_mean_size": 55.6}, "LDA against r²SCAN+rVV10": {"on_each_member's_sign": {"agree": 3, "disagree": 0}, "on_each_pair's_order": {"agree": 2, "disagree": 0, "too_close_to_tell": 1}, "mean_difference": -0.423, "mean_absolute_difference_as_percent_of_the_mean_size": 16.2, "mean_absolute_difference_in_changes_between_members_as_percent_of_their_mean_size": 44.4}, "HSE06 against r²SCAN+rVV10": {"on_each_member's_sign": {"agree": 3, "disagree": 0}, "on_each_pair's_order": {"agree": 3, "disagree": 0}, "mean_difference": 1.19, "mean_absolute_difference_as_percent_of_the_mean_size": 45.8, "mean_absolute_difference_in_changes_between_members_as_percent_of_their_mean_size": 22.2}, "dielectric-dependent hybrid against r²SCAN+rVV10": {"on_each_member's_sign": {"agree": 3, "disagree": 0}, "on_each_pair's_order": {"agree": 3, "disagree": 0}, "mean_difference": 1.09, "mean_absolute_difference_as_percent_of_the_mean_size": 41.9, "mean_absolute_difference_in_changes_between_members_as_percent_of_their_mean_size": 44.4}}}]}